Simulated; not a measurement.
{"formula": "Ba5Cr5O14", "space_group": "C2/m", "property": "Bader charges", "method": {"name": "r²SCAN+U (U = 1 eV on Cr), with Bader's analysis of the density", "program": "our DFT code", "known_error": "In our tests on over 100 crystals, our DFT code's and VASP's mean charges of an element differed by 0.01 e in the median, and by about 0.3 e at most, in perchlorates, where our DFT code's match a calculation with all the electrons."}, "notes": ["Sites are numbered by element in the order of the structure's list, and are given only where an element's atoms differ by 0.05 e or more.", "A Bader charge is not an oxidation state: in a salt it's usually smaller, and in an alloy it also counts how the atoms share the space.", "Our own script averages the atoms' charges, and gives any maximum of the density on a bond between two like atoms of a non-metal or metalloid to those atoms.", "The remaining notes are on the crystal's structure and ground state.", "In our tests on oxides, the gap in r²SCAN with a U missed measured ones by 0.5 eV on average, and was about as often too wide as too narrow.", "r²SCAN+U can choose the wrong magnetic order, or give one to a crystal that really has none.", "With a U, an order of the d orbitals can distort a crystal far more than it really does."], "values": {"mean_charges_e": {"Ba": 1.61, "Cr": 1.91, "O": -1.25}, "charges_of_unlike_sites_e": {"Cr1": 1.99, "Cr2": 1.83, "Cr3": 1.94, "O1": -1.29, "O2": -1.28, "O3": -1.15, "O4": -1.26, "O5": -1.28}, "mean_basin_volumes_Å3": {"Ba": 22.4, "Cr": 7.7, "O": 13.6}}, "structure": {"cell": {"a": 9.958, "b": 5.726, "c": 11.945, "beta": 90.3}, "sites": [["Ba", "2a", 0, 0, 0], ["Ba", "4i", 0.332, 0, 0.5781], ["Ba", "4i", 0.3346, 0, 0.2304], ["Cr", "2c", 0, 0, 0.5], ["Cr", "4i", 0.0038, 0, 0.2899], ["Cr", "4i", 0.332, 0, 0.8665], ["O", "4i", 0.1529, 0, 0.3972], ["O", "4i", 0.1658, 0, 0.8064], ["O", "4i", 0.3324, 0, 0.008], ["O", "8j", 0.0723, 0.2241, 0.6004], ["O", "8j", 0.0842, 0.2498, 0.1918]], "relaxed_in": "r²SCAN+U (U = 1 eV on Cr)", "starting_structure": "a calculated one from the Materials Project"}, "ground_state": {"method": "r²SCAN+U", "program": "our DFT code", "energy_above_hull_meV_per_atom": 0, "magnetic_order": "ferrimagnetic"}, "notes_on_the_results": {"notes": ["The remaining notes are on the crystal's structure and ground state.", "The crystal's structure is within 0.1 Å of space group P-3m1.", "The crystal's relaxation began in space group P-3m1 with 24 atoms in the primitive cell, and didn't keep that symmetry."]}, "run_times": {"this_property": ["Our DFT code, r²SCAN+U single point with Bader charges (24 atoms, 120 k-points, spin-polarised): 1.7 min on 16 vCPUs (Intel Xeon)."]}}